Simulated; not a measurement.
{"formula": "Cu2AlBS4", "space_group": "I-4", "property": "elastic stiffness", "method": {"name": "r²SCAN, from the stresses under strains of about 1% with the atoms relaxed, at 0 K", "program": "dft", "known_error": "In our tests of r²SCAN on semiconductors and insulators without moments, the bulk modulus was typically 6% from the measured one (167 crystals), and the shear modulus 4%, mostly too high (57)."}, "notes": ["The constants are the independent ones, in Voigt's notation, with x along a and y in the plane of a and b.", "The first three moduli are a polycrystal's, as Hill's means of Reuss's and Voigt's bounds, and they give the sound speeds and the Debye temperature. The hydrostatic bulk modulus is a single crystal's, in the limit of zero pressure. The minimum conductivity is Cahill's estimate of what vibrations alone would carry in the same solid fully disordered, at high temperature, and isn't the crystal's.", "An elastically stable crystal can still have unstable vibrations.", "The remaining notes are on the crystal's structure and ground state.", "r²SCAN puts Cu's and Ag's filled d levels too high, so such a compound's gap is typically 0.6 to 1.1 eV too narrow, and can close."], "values": {"bulk_modulus_GPa": 103, "shear_modulus_GPa": 49.9, "young_modulus_GPa": 129, "poisson_ratio": 0.29, "elastically_stable": true, "elastic_constants_GPa": {"C11": 144, "C12": 76.8, "C13": 83.5, "C33": 154, "C44": 65.0, "C66": 67.2, "C16": 0.5}, "density_g_per_cm3": 3.77, "hydrostatic_bulk_modulus_GPa": 103, "bulk_modulus_bounds_GPa": [103, 103], "shear_modulus_bounds_GPa": [47.2, 52.7], "universal_anisotropy_index": 0.59, "bulk_over_shear_modulus": 2.07, "young_moduli_along_x_y_z_GPa": [89.2, 89.2, 91.1], "linear_compressibilities_along_x_y_z_per_TPa": [3.5, 3.5, 2.69], "longitudinal_sound_speed_km_per_s": 6.71, "transverse_sound_speed_km_per_s": 3.64, "mean_sound_speed_km_per_s": 4.06, "debye_temperature_K": 478, "minimum_lattice_thermal_conductivity_W_per_m_K": 1.2}, "structure": {"cell": {"a": 5.122, "c": 9.849}, "sites": [["Cu", "2a", 0, 0, 0], ["Cu", "2c", 0, 0.5, 0.25], ["Al", "2b", 0, 0, 0.5], ["B", "2d", 0, 0.5, 0.75], ["S", "8g", 0.2191, 0.2794, 0.6362]], "relaxed_in": "r²SCAN", "starting_structure": "a calculated one, made by putting other elements into a structure from the Materials Project or the Crystallography Open Database and relaxing it with the learned potential PET-OMat"}, "ground_state": {"method": "r²SCAN", "program": "dft", "energy_above_hull_meV_per_atom": 12, "magnetic_order": "none"}, "run_times": {"this_property": ["r²SCAN relaxation in a fixed cell for the elastic constants, 3 runs (8 atoms, 128 k-points): from 16 s (2 steps) to 55 s (6 steps) on 4 vCPUs (AMD EPYC), summing to 2.0 min.", "r²SCAN relaxation in a fixed cell for the elastic constants, 2 runs (8 atoms, 128 k-points, 7 steps): 28 to 36 s each on 16 vCPUs (AMD EPYC).", "Together these used 25 vCPU-minutes."]}}